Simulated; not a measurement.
{"formula": "LaAlTe2", "space_group": "Pm", "property": "Seebeck coefficient against doping and temperature", "of": {"carriers": "electrons"}, "method": {"name": "Boltzmann equation at a constant relaxation time, on HSE06's bands with spin–orbit coupling, as our own script fitted them to its levels and r²SCAN's", "program": "The DFT code and BoltzTraP2 26.3.1", "known_error": "In our tests on 16 doped crystals with gaps under 1 eV in r²SCAN, it missed 66 measured coefficients by 20 μV/K in the median, and nine in ten by under 70."}, "notes": ["BoltzTraP2 interpolated the bands from 631 k-points that symmetry leaves distinct, and misses further points near the edges by about 1 meV.", "The undoped values hang on the gap, and the coefficient above all on the assumption that electrons and holes have the same relaxation time. At 300 and 600 K they hold only for a perfect crystal, since a real one's defects can outnumber so few carriers. At 300 K the coefficient can be tens of μV/K off, since the sums count no state over 18 kT from the Fermi level.", "Each mass is that of one parabolic band with as many electrons and the same conductivity or Seebeck coefficient. Those are of the electrons alone, and count the undoped crystal's own among them.", "The values without an axis are for grains of all orientations side by side. In so low a symmetry the axes are the conductivity's principal ones, which are found anew at each doping and temperature.", "While one sign of carrier conducts, the coefficient depends on how the relaxation time changes with energy, and not on its length. The second set of values has scattering in proportion to the density of states, which in doped crystals missed measurements by more, nearly always falling short, and sometimes had the wrong sign.", "Doping only moves the Fermi level in the static crystal's bands, which is crude at 10²¹ per cm³. Phonon drag and polarons are left out, and whether the crystal can be so doped or so heated isn't calculated.", "The remaining notes are on the crystal's structure and ground state.", "Without spin–orbit coupling, a narrow gap in r²SCAN+rVV10 of a compound of Sb, Te, Hg or Tl can be too wide as well as too narrow."], "structure": {"cell": {"a": 4.488, "b": 4.405, "c": 6.33, "beta": 110.51}, "sites": [["La", "1a", 0, 0, 0], ["Al", "1b", 0.3173, 0.5, 0.399], ["Te", "1a", 0.7184, 0, 0.4174], ["Te", "1b", 0.4232, 0.5, 0.8425]], "relaxed_in": "r²SCAN+rVV10", "starting_structure": "a calculated one from the Alexandria database"}, "values": {"net_doping_per_cm3": [1e+18, 1e+19, 1e+20, 1e+21], "seebeck_coefficient_microvolt_per_K": {"300 K": [-438, -244, -88, -42], "600 K": [-525, -346, -175, -83], "900 K": [-106, -403, -244, -116]}, "seebeck_coefficient_with_scattering_by_density_of_states_microvolt_per_K": {"300 K": [-389, -200, -48, 2], "600 K": [-406, -277, -98, -5], "900 K": [200, -254, -143, -23]}, "seebeck_coefficient_by_axis_microvolt_per_K": {"best conducting": {"300 K": [-442, -248, -87, -44], "600 K": [-534, -344, -170, -84], "900 K": [119, -412, -239, -117]}, "second": {"300 K": [-437, -243, -88, -44], "600 K": [-506, -349, -181, -91], "900 K": [-333, -384, -255, -128]}, "third": {"300 K": [-422, -231, -95, -34], "600 K": [-526, -347, -182, -65], "900 K": [-165, -404, -240, -91]}}, "conductivity_over_relaxation_time_1e18_per_ohm_m_s": {"300 K": [0.071, 0.71, 6.6, 55], "600 K": [0.069, 0.67, 6.5, 52], "900 K": [0.19, 0.64, 6.0, 49]}, "conductivity_over_relaxation_time_by_axis_1e18_per_ohm_m_s": {"best conducting": {"300 K": [0.12, 1.2, 11, 86], "600 K": [0.12, 1.1, 11, 82], "900 K": [0.25, 1.1, 9.9, 78]}, "second": {"300 K": [0.059, 0.59, 5.5, 51], "600 K": [0.058, 0.56, 5.5, 49], "900 K": [0.23, 0.57, 5.3, 47]}, "third": {"300 K": [0.036, 0.34, 2.9, 28], "600 K": [0.032, 0.31, 3.0, 25], "900 K": [0.081, 0.3, 2.8, 22]}}, "undoped_seebeck_coefficient_microvolt_per_K": {"300 K": 357, "600 K": 162, "900 K": 93}, "undoped_seebeck_coefficient_with_scattering_by_density_of_states_microvolt_per_K": {"300 K": 847, "600 K": 418, "900 K": 274}, "undoped_seebeck_coefficient_by_axis_microvolt_per_K": {"best conducting": {"300 K": 688, "600 K": 387, "900 K": 275}, "second": {"300 K": -134, "600 K": -164, "900 K": -164}, "third": {"300 K": 284, "600 K": 91, "900 K": 18}}, "undoped_conductivity_over_relaxation_time_1e18_per_ohm_m_s": {"300 K": 2.4e-05, "600 K": 0.016, "900 K": 0.19}, "undoped_conductivity_over_relaxation_time_by_axis_1e18_per_ohm_m_s": {"best conducting": {"300 K": 3.7e-05, "600 K": 0.025, "900 K": 0.3}, "second": {"300 K": 2.3e-05, "600 K": 0.016, "900 K": 0.19}, "third": {"300 K": 1.1e-05, "600 K": 0.0069, "900 K": 0.079}}, "undoped_carriers_of_each_sign_per_cm3": {"300 K": 100000000000000.0, "600 K": 7.9e+16, "900 K": 1.1e+18}, "fermi_level_above_the_conduction_band_bottom_eV": {"300 K": [-0.07, 0.0, 0.11, 0.36], "600 K": [-0.19, -0.07, 0.09, 0.34], "900 K": [-0.3, -0.16, 0.04, 0.32]}, "conductivity_mass_in_electron_masses": {"300 K": [0.39, 0.4, 0.43, 0.51], "600 K": [0.42, 0.42, 0.44, 0.54], "900 K": [0.45, 0.45, 0.47, 0.58]}, "seebeck_mass_in_electron_masses": {"300 K": [0.65, 0.64, 0.67, 1.4], "600 K": [0.73, 0.74, 0.83, 1.5], "900 K": [0.91, 0.92, 1.0, 1.4]}, "highest_power_factor_over_relaxation_time_1e10_W_per_m_K2_s": {"300 K": 10, "600 K": 36, "900 K": 66}, "doping_at_that_power_factor_per_cm3": {"300 K": 6e+20, "600 K": 1e+21, "900 K": 1e+21}, "seebeck_coefficient_at_that_power_factor_microvolt_per_K": {"300 K": -51, "600 K": -83, "900 K": -116}, "with_a_coefficient_of_at_least_100_microvolt_per_K": {"highest_power_factor_over_relaxation_time_1e10_W_per_m_K2_s": {"300 K": 5.3, "600 K": 34}, "doping_at_that_power_factor_per_cm3": {"300 K": 4e+19, "600 K": 6e+20}, "seebeck_coefficient_at_that_power_factor_microvolt_per_K": {"300 K": -141, "600 K": -101}}, "gap_of_these_bands_eV": 0.56}, "ground_state": {"method": "r²SCAN+rVV10", "program": "dft", "energy_above_hull_meV_per_atom": 54, "magnetic_order": "none"}, "notes_on_the_results": {"notes": ["The bands are r²SCAN's, corrected by a fit to HSE06's own levels at 71 k-points. Near the edges the fit misses a point that is left out of it by about 7 meV, on average.", "The bands have a gap of 0.56 eV, against a gap of 0.48 eV in r²SCAN with spin–orbit coupling. HSE06 places f bands only roughly, so these results would be unreliable if the narrow f bands of La lay near a band edge, which this calculation doesn't tell.", "Within 0.3 eV of their bottom, the conduction bands have minima at a point near k = (0.01, 0, −0.38) (2 valleys), at a point near k = (0, 0.5, 0.25) (2 valleys, in one spin–orbit branch, 0.14 eV higher), at a point near k = (0, 0.5, 0.25) (2 valleys, in one spin–orbit branch, 0.16 eV higher), at the zone-boundary point k = (0.5, 0, −0.5) (one valley, 0.22 eV higher) and further off at other points. Here k is in the reciprocal axes of the conventional cell. Valleys with a barrier of under 15 meV between them count as one. Where the coupling parts the spins, a valley that is named for a point may lie beside it.", "The undoped crystal's own electrons and holes change the coefficient by 10 μV/K or more up to 10¹⁸ per cm³ at 600 K and up to 10¹⁹ at 900 K, and the second set's often at heavier doping and lower temperature too. Those values hang on the gap, and on giving electrons and holes the same relaxation time.", "The highest power factor is sought among the dopings of 10¹⁷ to 10²¹ per cm³ that give the coefficient the carriers' own sign, and leave the Fermi level within 0.5 eV of the gap. At 600 and 900 K it is still rising at one of those limits. At 300 and 600 K its coefficient is under 100 μV/K in size, so the carriers' own conduction of heat would leave a poor thermoelectric."]}, "run_times": {"this_property": ["r²SCAN single point, 2 runs (4 atoms): 10 s (72 k-points) and 17 s (350 k-points) on 4 vCPUs (AMD EPYC).", "r²SCAN single point with band energies, 3 runs (4 atoms, 200 k-points): from 15 s (bands at 10 k-points) to 32 s (bands at 306 k-points) on 4 vCPUs (AMD EPYC), summing to 63 s.", "r²SCAN+SOC single point with band energies, 6 runs (4 atoms, 160 k-points): from 12 s (bands at 28 k-points) to 28 s (bands at 130 k-points) on 16 vCPUs (Intel Xeon), summing to 2.0 min.", "r²SCAN+SOC single point with band energies, 2 runs (4 atoms, 160 k-points): 38 s (bands at 15 k-points) and 38 s (bands at 11 k-points) on 4 vCPUs (Intel Xeon).", "Gaussian-process model of a hybrid's correction to the bands, 3 runs: 2 to 3 s each on 4 vCPUs (AMD EPYC), summing to 8 s.", "HSE06+SOC single point with band energies, 2 runs (4 atoms, 80 k-points, light settings): 82 s (bands at 24 k-points) and 2.5 min (bands at 19 k-points) on 16 vCPUs (Intel Xeon).", "BoltzTraP2, band interpolation and Boltzmann transport (4 atoms, 6 bands, 631 irreducible k-points): 9 s on 4 vCPUs (AMD EPYC).", "BoltzTraP2, band interpolation and search for valleys (4 atoms, 6 bands, 631 irreducible k-points): 7 s on 4 vCPUs (AMD EPYC).", "Together these used 1.8 vCPU-hours."]}}